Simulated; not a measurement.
{"formula": "FeIr4Al5", "space_group": "P4/mmm", "property": "Mössbauer parameters", "of": {"nucleus": "57Fe"}, "method": {"name": "r²SCAN", "program": "dft", "known_error": "In our tests its isomer shifts missed 37 measured ones by 0.07 mm/s on average, and its splittings were typically a quarter off, but far more in FeSi, FeP and FeSe and where d orbitals are nearly degenerate."}, "notes": ["The parameters are for atoms at rest. Velocities are for the γ ray of 14.41 keV. The splitting has the sign of eQVzz, for the excited level's tabulated quadrupole moment Q of +160 mb (Stone, IAEA, INDC(NDS)-0833, 2021).", "The isomer shift is against α-iron, at room temperature, from the density at the nucleus by a straight line that is fitted to the measured shifts of 37 sites.", "Spin–orbit coupling is left out, which can move the gradients at and beside Ir. In our tests it moved some heavy elements' by next to nothing, and Bi's in Bi₂Se₃ by over half.", "The remaining notes are on the crystal's structure and ground state.", "r²SCAN puts the magnetic metals Cr, Fe and Co too low in energy beside many of their compounds, so one that has been made can seem unstable, most of all where that element is among its competing phases."], "structure": {"cell": {"a": 2.96, "c": 14.834}, "sites": [["Fe", "1a", 0, 0, 0], ["Ir", "2g", 0, 0, 0.195], ["Ir", "2g", 0, 0, 0.3985], ["Al", "1d", 0.5, 0.5, 0.5], ["Al", "2h", 0.5, 0.5, 0.0886], ["Al", "2h", 0.5, 0.5, 0.2944]], "relaxed_in": "r²SCAN", "starting_structure": "a calculated one from the Alexandria database"}, "values": {"sites": {"Fe": {"isomer_shift_mm_per_s": 0.28, "quadrupole_splitting_mm_per_s": 0.36, "Vzz_1e21_V_per_m2": 2.15, "asymmetry": 0, "Vzz_axis": "along c"}}}, "ground_state": {"method": "r²SCAN", "program": "dft", "energy_above_hull_meV_per_atom": 21, "magnetic_order": "none"}, "notes_on_the_results": {"notes": ["By Löwdin's projections, Fe's d orbitals hold 7.18 electrons, and dxy + dx²−y² − (dxz + dyz)/2 − dz² is +0.07, with z along the axis of Vzz. These counts move charge from anions to cations, so they compare only between sites with like neighbours, and to about 0.03 electron. A positive imbalance makes Vzz more positive, but uneven p orbitals, which aren't counted, often outweigh it."]}, "run_times": {"this_property": ["r²SCAN single point with electric field gradients (10 atoms, 3,136 k-points): 19 s on 16 vCPUs (AMD EPYC).", "r²SCAN single point with electric field gradients (10 atoms, 1,350 k-points): 28 s on 4 vCPUs (AMD EPYC).", "r²SCAN single point (10 atoms, 676 k-points): 17 s on 4 vCPUs (AMD EPYC).", "Together these used 8.1 vCPU-minutes."]}}